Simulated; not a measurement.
{"formula": "IrPSe", "space_group": "Pca2_1", "property": "Bader charges", "method": {"name": "r²SCAN, with Bader's analysis of the density", "program": "our DFT code", "known_error": "In our tests on over 100 crystals, our DFT code's and VASP's mean charges of an element differed by 0.01 e in the median, and by about 0.3 e at most, in perchlorates, where our DFT code's match a calculation with all the electrons."}, "notes": ["A Bader charge is not an oxidation state: in a salt it's usually smaller, and in an alloy it also counts how the atoms share the space.", "Our own script averages the atoms' charges, and gives any maximum of the density on a bond between two like atoms of a non-metal or metalloid to those atoms.", "The values leave out spin–orbit coupling.", "The remaining notes are on the crystal's structure and ground state.", "The gap in r²SCAN is typically 20 to 30% too narrow, by our tests."], "values": {"mean_charges_e": {"Ir": 0.04, "P": 0.21, "Se": -0.25}, "mean_basin_volumes_Å3": {"Ir": 17.1, "P": 14.1, "Se": 18.4}}, "structure": {"cell": {"a": 5.826, "b": 5.873, "c": 5.805}, "sites": [["Ir", "4a", 0.0155, 0.2309, 0], ["P", "4a", 0.1163, 0.1258, 0.3775], ["Se", "4a", 0.1135, 0.6405, 0.1059]], "relaxed_in": "r²SCAN", "starting_structure": "a calculated one from the Open Quantum Materials Database"}, "ground_state": {"method": "r²SCAN", "program": "our DFT code", "energy_above_hull_meV_per_atom": 0, "magnetic_order": "none"}, "run_times": {"this_property": ["Our DFT code, r²SCAN single point with Bader charges (12 atoms, 200 k-points): 39 s on 4 vCPUs (AMD EPYC)."]}}